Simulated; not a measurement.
{"formula": "CsPH", "space_group": "P1", "property": "relaxed structure and formation energy", "method": {"name": "r²SCAN+rVV10", "program": "dft"}, "notes": ["A learned potential took the relaxation's first steps, and DFT finished it. No distortion of lower symmetry was looked for, except any that an order of spins or orbitals brings, so the crystal may be unstable against one.", "The hull is built from a list of measured and predicted phases of these elements, in the same method. Most of those were relaxed by a learned potential and then loosely by DFT, which in a few left the potential's cell as it was.", "The formation energy leaves out zero-point energy, which matters with so much hydrogen.", "A label such as Cs1 counts that element's sites, in the structure's order.", "The formation energy is relative to bcc Cs, black P (measured enthalpies usually start from red P or else from white P, which lies higher) and H₂ molecules.", "Our list of phases has no other structure of this formula, so none was compared.", "The gap in r²SCAN+rVV10 is typically 20 to 30% too narrow, by our tests."], "structure": {"cell": {"a": 5.453, "b": 6.354, "c": 6.558, "alpha": 87.06, "beta": 65.51, "gamma": 66.42}, "sites": [["Cs", "1a", 0, 0, 0], ["Cs", "1a", 0.0396, 0.4553, 0.4811], ["P", "1a", 0.3797, 0.3757, 0.8588], ["P", "1a", 0.6812, 0.0602, 0.6202], ["H", "1a", 0.3907, 0.5539, 0.7132], ["H", "1a", 0.4971, 0.0085, 0.539]], "relaxed_in": "r²SCAN+rVV10", "before_relaxation": {"source": "a calculated one from the Alexandria database", "space_group": "P1", "cell": {"a": 5.543, "b": 6.506, "c": 6.587, "alpha": 89.05, "beta": 65.66, "gamma": 68.42}, "sites": [["Cs", "1a", 0, 0, 0], ["Cs", "1a", 0.0356, 0.4596, 0.5077], ["P", "1a", 0.3887, 0.3604, 0.8798], ["P", "1a", 0.6783, 0.063, 0.621], ["H", "1a", 0.4042, 0.5419, 0.749], ["H", "1a", 0.495, 0.0263, 0.5294]]}}, "values": {"formation_energy_eV_per_atom": -0.443, "energy_above_hull_meV_per_atom": 20, "cohesive_energy_eV_per_atom": 2.66, "band_gap_eV": 2.07, "gap_is_direct": false, "least_direct_gap_eV": 2.24, "density_g_per_cm3": 2.92, "volume_Å3_per_atom": 31.29, "magnetic_order": "none", "dimensions_of_bonding": 3, "is_polar": true, "nearest_neighbours_Å": {"P–H": 1.45, "Cs–H": 2.92}, "neighbours": {"Cs1": "3 H (1 at 2.92, 1 at 3.13 and 1 at 3.45 Å) and 6 P at 3.51 to 3.73 Å", "Cs2": "4 H at 3.01 to 3.48 Å and 5 P at 3.51 to 3.68 Å [1 more P at 3.84 Å]", "P1": "1 H at 1.45 Å, 1 P at 2.17 Å and 6 Cs at 3.57 to 3.73 Å", "P2": "1 H at 1.46 Å, 1 P at 2.17 Å and 5 Cs at 3.51 to 3.68 Å", "H1": "1 P at 1.45 Å and 3 Cs (1 at 2.92, 1 at 3.01 and 1 at 3.14 Å)", "H2": "1 P at 1.46 Å and 4 Cs at 3.07 to 3.48 Å"}, "lowest_mixture_of_other_formulas": [{"formula": "CsPH2", "space_group": "P2_1", "share_of_atoms": 0.667, "formation_energy_eV_per_atom": -0.4, "structure_is_from": "our own calculations"}, {"formula": "Cs5P4", "space_group": "C2/m", "share_of_atoms": 0.214, "formation_energy_eV_per_atom": -0.573, "structure_is_from": "Alexandria"}, {"formula": "Cs2P3", "space_group": "Fmmm", "share_of_atoms": 0.119, "formation_energy_eV_per_atom": -0.621, "structure_is_from": "the Materials Project"}], "energy_above_that_mixture_meV_per_atom": 20}, "notes_on_the_results": {"notes": ["No moments survive from a start with parallel spins.", "The band gap is indirect, from the zone-boundary point k = (0, 0.5, −0.5) to a point near k = (0, 0.2, 0.15). The least direct gap lies at a point near k = (0.02, 0.25, 0.17). Here k is in the reciprocal axes of the conventional cell."], "on_the_method": {"known_error": "On compounds with a large volume per atom in our tests, it missed measured formation enthalpies by 0.06 eV per atom and volumes by 1.7% on average. Its competing phases and elements may have used any of our builds. Put on one zero, their energies agreed within 0.13 meV per atom in nine of ten, but about one magnetic run in fifty ended in another state."}}, "run_times": {"relaxation_and_ground_state": ["The learned potential PET-MAD, first guess at the structure, which DFT may not use (6 atoms): 10 s on 4 vCPUs (AMD EPYC).", "r²SCAN+rVV10 single point (6 atoms, 60 k-points, spin-polarised): 23 s on 4 vCPUs (AMD EPYC).", "r²SCAN+rVV10 single point (6 atoms, 210 k-points): 8 s on 16 vCPUs (Intel Xeon).", "r²SCAN+rVV10 relaxation (6 atoms, 60 k-points, 8 steps): 11 s on 16 vCPUs (Intel Xeon).", "r²SCAN+rVV10 single point with band energies (6 atoms, 60 k-points, bands at 195 k-points): 10 s on 16 vCPUs (Intel Xeon).", "r²SCAN+rVV10 single point with band energies, 2 runs (6 atoms, 60 k-points): 5 s (bands at 15 k-points) and 6 s (bands at 39 k-points) on 4 vCPUs (AMD EPYC).", "Together these used 11 vCPU-minutes."]}}